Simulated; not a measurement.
{"formula": "Y2V4Fe3C3", "space_group": "C2/c", "property": "orbital make-up of the electronic states", "method": {"name": "r²SCAN, with Löwdin's projections of the states", "program": "our DFT code", "known_error": "In our tests on 61 crystals, our DFT code and VASP agreed within 0.05 eV on a centre and 1 point on a share nine times in ten, but another choice of orbitals often changes a share by 10 to 60% of itself, and typically moves a centre by 0.1 eV, or by 0.3 for an early metal's d and 0.7 for a metal's p."}, "notes": ["Our DFT code projects the states on free atoms' orbitals, made orthogonal by Löwdin's method, and our own script averages over energy, so counts and shares are approximate.", "A shell's centre is the mean energy of the middle 80% of its filled states, over all its element's atoms, and its marks are the means around their 10% and 90% points. Its count includes its share of the bonds, so a formally empty shell has one too.", "Energies are from the Fermi level, and states are counted down to −12 eV, or −17 for Y 4d, V 3d and C 2p. A shell may have gaps between its marks, so its centre is a mean and needn't be a level. Weight in a distant band can pull a mark far out, and the centre too.", "Densities of states are of both spins, and are converged to about 5%, except beside narrow peaks and in dips. Those at the Fermi level are averaged over about 0.1 eV, so beside a steep edge they take in its tail.", "The rest of the states lies in shells that aren't named, such as most elements' outer s, or in no orbital, as between the atoms. Most metals' empty p shells aren't projected on, so their neighbours' counts and shares take in part of that weight.", "The d shell of Y is wide enough to take in part of the neighbours' states, so its weight in the filled states and at the Fermi level can be too high.", "The remaining notes are on the crystal's structure and ground state.", "r²SCAN puts the magnetic metals Cr, Fe and Co too low in energy beside many of their compounds, so one that has been made can seem unstable, most of all where that element is among its competing phases.", "r²SCAN can give a metal moments that are too large, or that the real one lacks, and can choose the wrong order."], "caution": "The crystal's structure or ground state is in some doubt; see the notes after the results.", "structure": {"cell": {"a": 9.124, "b": 5.281, "c": 13.541, "beta": 103.24}, "sites": [["Y", "8f", 0.039, 0.0812, 0.8758], ["V", "8f", 0.1097, 0.4063, 0.0787], ["V", "8f", 0.2287, 0.4214, 0.4213], ["Fe", "4e", 0, 0.4192, 0.25], ["Fe", "8f", 0.249, 0.1628, 0.25], ["C", "4c", 0.25, 0.25, 0], ["C", "8f", 0.0894, 0.2683, 0.4999]], "relaxed_in": "r²SCAN", "starting_structure": "a calculated one from the Open Quantum Materials Database"}, "values": {"filled_shells": {"Y 4d": {"electrons_per_atom": 2.3, "centre_eV": -2.58, "lower_mark_eV": null, "upper_mark_eV": -0.5}, "V 3d": {"electrons_per_atom": 3.8, "centre_eV": -2.32, "lower_mark_eV": -5.6, "upper_mark_eV": -0.5}, "Fe 3d": {"electrons_per_atom": 6.7, "centre_eV": -2.56, "lower_mark_eV": -3.9, "upper_mark_eV": -0.8}, "C 2p": {"electrons_per_atom": 3.3, "centre_eV": -3.73, "lower_mark_eV": -5.2, "upper_mark_eV": -2.2}}, "states_at_the_fermi_level_per_eV_per_atom": 0.57, "mean_states_per_eV_per_atom_in_ranges_from_the_fermi_level": {"−1.5 to 0 eV": 0.84, "−0.3 to 0 eV": 0.52, "0 to 0.3 eV": 0.53, "0 to 1.5 eV": 0.82}, "shares_at_the_fermi_level_percent": {"V 3d": 49, "Fe 3d": 21, "Y 4d": 13, "C 2p": 4, "the rest": 13}, "states_at_the_fermi_level_per_eV_per_atom_of_its_element": {"Y 4d": 0.44, "V 3d": 0.83, "Fe 3d": 0.48, "C 2p": 0.087}}, "ground_state": {"method": "r²SCAN", "program": "our DFT code", "energy_above_hull_meV_per_atom": 53, "magnetic_order": "ferrimagnetic", "kind_of_order_is_decided_in_this_method": false}, "notes_on_the_results": {"notes": ["Part of Y 4d lies far down, among the s bands, which pull its lower mark down to −7.5 eV, so that isn't given as a value.", "Within 1.5 eV of the Fermi level the density of states, per eV and atom and averaged over about 0.1 eV, is highest (1.15) at +1.30 eV. Within 1.5 eV of the Fermi level it is lowest (0.50) at −0.20 eV.", "The remaining notes are on the crystal's structure and ground state.", "The magnetic order is undecided, since the lowest states are too close to rank with confidence."]}, "run_times": {"this_property": ["Our DFT code, r²SCAN single point with density of states (24 atoms, 8×8×8 k-mesh, 15×15×15 k-mesh for the density of states, spin-polarised): 22 min on 16 vCPUs (Intel Xeon)."]}}